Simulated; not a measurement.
{"formula": "Pd5B2", "space_group": "C2/c", "property": "pair of antisites", "of": {"defect": "B and Pd on each other's sites", "charge": 0}, "method": {"name": "r²SCAN supercell, relaxed in a fixed cell", "program": "dft", "known_error": "It wasn't checked against measurement; in seven tests a larger cell changed it by up to 0.34 eV, and may change it by more where the two atoms aren't neighbours or leave their sites."}, "notes": ["Two nearby atoms of unlike elements, from among B and Pd, were exchanged in a supercell of 84 atoms that repeats every 10.9 Å, and all atoms were relaxed in the fixed cell.", "An element's sites are numbered in the order in which the structure lists them."], "values": {"energy_to_exchange_two_nearby_atoms_eV": 5.69}, "structure": {"cell": {"a": 12.866, "b": 4.96, "c": 5.492, "beta": 97.11}, "sites": [["Pd", "4e", 0, 0.0689, 0.25], ["Pd", "8f", 0.0962, 0.4089, 0.9193], ["Pd", "8f", 0.2121, 0.0708, 0.3149], ["B", "8f", 0.1144, 0.2014, 0.5782]], "relaxed_in": "r²SCAN", "starting_structure": "a measured one from the Crystallography Open Database"}, "ground_state": {"method": "r²SCAN", "program": "dft", "energy_above_hull_meV_per_atom": 8, "magnetic_order": "none"}, "notes_on_the_results": {"notes": ["The cheapest pair that stays exchanged is B–Pd2 (3.15 Å), whose exchange takes 5.69 eV.", "The mean distance to the atoms that were nearest to each site goes from 2.19 to 2.51 Å with Pd on B's site (6 Pd, which end at 2.40 to 2.59 Å) and from 2.15 to 1.74 Å with B on Pd2's site (2 B). The distances that shorten by 0.4 Å or more, to under 3.6 Å, are 1 B–Pd from 3.07 to 2.24 Å, 2 B–Pd from 2.91 to 2.33 Å, 1 B–B from 2.18 to 1.76 Å, 3 B–Pd from 2.92 to 2.45 Å, 1 Pd–Pd from 4.01 to 3.48 Å, 1 B–Pd from 4.20 to 3.51 Å and 3 more, which may include new bonds. One B atom moves by 1.0 Å.", "A learned potential (PET-OMat) gave DFT its first guess, and looked for other minima only for other pairs. B–Pd3 (2.17 Å), B–Pd1 (2.28 Å), B–Pd2 (2.18 Å), B–Pd3 (2.13 Å), B–Pd2 (2.12 Å), B–Pd1 (4.19 Å), B–Pd1 (4.06 Å), B–Pd3 (2.51 Å) and B–Pd2 (2.90 Å) don't count, since on relaxing one of the two atoms goes back to its own site, or to another site of its element, or a like atom takes the site that it left."]}, "run_times": {"this_property": ["The learned potential PET-OMat, relaxations of a supercell with an antisite pair, 2 runs (84 atoms, 5 defect positions): 36 s to 1.9 min each on 16 vCPUs.", "r²SCAN relaxation in a fixed cell, 8 runs (84 atoms, 16 k-points): from 56 s (4 steps) to 7.2 min (14 steps) on 16 vCPUs, summing to 26 min.", "r²SCAN relaxation in a fixed cell, 5 runs (84 atoms, 16 k-points): from 6 s (5 steps) to 12 s (18 steps) on one H100 GPU, summing to 48 s.", "r²SCAN single point, 15 runs (84 atoms): from 1.9 min (16 k-points, spin-polarised) to 7.1 min (150 k-points) on 16 vCPUs, summing to 44 min.", "r²SCAN single point, 8 runs: from 10 s (14 atoms, 96 k-points) to 10 min (84 atoms, 16 k-points, spin-polarised) on 4 vCPUs (Intel Xeon), summing to 48 min.", "r²SCAN single point, 4 runs (84 atoms, 16 k-points, spin-polarised): 6 s each on one H100 GPU, summing to 25 s.", "Together these used 23 vCPU-hours and 73 s of an H100.", "Its runs, timed or not, include those on the perfect crystal."]}}